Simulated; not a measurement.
{"formula": "Ag2GaAlS4", "space_group": "I-4", "property": "point defect", "of": {"defect": "Cr on Ga's site"}, "method": {"name": "DD-RSH-CAM supercell at one k-point, with the atoms held where r²SCAN left them after a search in PBEsol, and corrected for its size", "program": "Our DFT code for the hybrid's energies, with VASP 6.6.1 for the search and the defect's orbitals, our DFT code for the band gap and the permittivities, and pydefect 0.10.1 for the correction", "known_error": "Only four levels of V to Ni in semiconductors were checked, which were 0.5 eV from measured ones on average and up to 1.2. Those checks against measurement, and any on this hybrid's levels in the notes, took its energies from VASP, and weren't repeated with our DFT code's, which are used here."}, "notes": ["Charges from +3 to −3 were calculated, in a supercell of 48 atoms whose images lie 10.5 Å apart. There, at one mean-value k-point, away from Γ, VASP relaxed 34 defect structures with PBEsol, and then, with r²SCAN, the best at each charge that the defect held. A relaxation stops, often at its first step in the second functional, once it is predicted to gain under 4 meV more in the first or 8 meV in the second, and that gain is counted. One that runs out of steps may have up to 50 meV left. The size correction (after Kumagai and Oba) uses a static permittivity of 8.2 to 8.3 by axis.", "Where Cr has a partly filled d or f shell, its levels are less sure, since its structures and spins are r²SCAN's, and a hybrid too can misplace such a shell.", "Only the nearest neighbours are listed, so longer bonds may be left out.", "The remaining notes are on the crystal's structure and ground state.", "r²SCAN puts Cu's and Ag's filled d levels too high, so such a compound's gap is typically 0.6 to 1.1 eV too narrow, and can close."], "values": {"host_band_gap_eV": 3.33, "stable_charges": [1, 0, -1], "transition_levels": [{"charges": "+1/0", "above_valence_band_eV": 0.22, "below_conduction_band_eV": 3.12}, {"charges": "0/-1", "above_valence_band_eV": 1.64, "below_conduction_band_eV": 1.69}]}, "structure": {"cell": {"a": 5.745, "c": 10.36}, "sites": [["Ag", "2a", 0, 0, 0], ["Ag", "2c", 0, 0.5, 0.25], ["Ga", "2b", 0, 0, 0.5], ["Al", "2d", 0, 0.5, 0.75], ["S", "8g", 0.2078, 0.2514, 0.6262]], "relaxed_in": "r²SCAN", "starting_structure": "a calculated one from the Open Quantum Materials Database"}, "ground_state": {"method": "r²SCAN", "program": "our DFT code", "energy_above_hull_meV_per_atom": 1, "magnetic_order": "none"}, "notes_on_the_results": {"notes": ["VASP then ran DD-RSH-CAM on six of the defect's structures and on the perfect cell, with the atoms held. Those are the states that were stable in r²SCAN or might become so, and the hybrid hasn't tested any other charge. The valence-band top is the perfect cell's highest level, moved by r²SCAN's step from its k-point to the true top, and the gap of 3.3 eV is DD-RSH-CAM's by our DFT code. DD-RSH-CAM's share of exact exchange falls from 100% at short range to 18% at long range, which is the inverse of the crystal's electronic permittivity, and is half way between at 0.4 Å. Our DFT code then ran each of VASP's DD-RSH-CAM supercells again, with its own PAW files, starting from VASP's spins, and sought no other spin. The hybrid's energies and forces, the potentials for its size corrections and the perfect cell's levels are all our DFT code's. VASP's runs give only the shapes and heights of the defect's orbitals, which decide whether a state counts, and the atoms' shares of the spin.", "As the Fermi level rises through the gap, the defect's charge goes from +1 to 0, then −1. (+1/0) lies 0.22 eV above the valence-band top and 3.12 eV below the conduction-band bottom. (0/−1) lies 1.64 eV above the valence-band top and 1.69 eV below the conduction-band bottom.", "Counting from the valence-band top, the study from r²SCAN's energies, in HSE06's gap of 2.7 eV, has (+1/0) at 0.89 eV; (0/−1) at 1.92 eV. That puts (+1/0) 1.81 eV and (0/−1) 0.79 eV below HSE06's conduction-band bottom.", "At a charge of +1, with two unpaired electrons and 76% of the atoms' spin on one Cr, it has 4 S at 2.23 Å, where Ga had 4 S at 2.28 Å. At a charge of 0, with three unpaired electrons and 91% of the atoms' spin on one Cr, it has 4 S at 2.30 Å, where Ga had 4 S at 2.28 Å. At a charge of −1, with four unpaired electrons and 97% of the atoms' spin on one Cr, it has 4 S at 2.38 Å, where Ga had 4 S at 2.28 Å.", "In DD-RSH-CAM some of the charge is in a band at a charge of +3 and +2, so those are left out."]}, "run_times": {"this_property": ["Our DFT code, r²SCAN DFPT permittivity and Born charges with their ground state (8 atoms, 5×5×5 k-mesh, further k-points of its own for the field's response): 97 s on 4 vCPUs (Intel Xeon Platinum 8259CL).", "Our DFT code, RPA@r²SCAN dielectric matrix at one q-point with its ground state (8 atoms, 4 k-points, 713 empty bands, 150 eV screening cutoff): 11 s on 16 vCPUs (AMD EPYC).", "Our DFT code, DD-RSH-CAM single point (8 atoms, 4×4×4 k-mesh): 26 s on 16 vCPUs (AMD EPYC).", "Our DFT code, DD-RSH-CAM's screened stand-in single point with band energies (8 atoms, 4×4×4 k-mesh, bands at 2 k-points): 59 s on 16 vCPUs (AMD EPYC).", "Our DFT code, r²SCAN single point (8 atoms, 4×4×4 k-mesh): 5 s on 4 vCPUs (Intel Xeon 6975P-C).", "Our DFT code, HSE06 single point with band energies (8 atoms, 4×4×4 k-mesh, bands at 2 k-points): 46 s on 16 vCPUs (AMD EPYC).", "Our DFT code, r²SCAN single point with band energies (8 atoms, 5×5×5 k-mesh, bands at 4 k-points): 10 s on 4 vCPUs (AMD EPYC).", "Our DFT code, r²SCAN DFPT Γ-point phonons, permittivity and Born charges with their ground state (8 atoms, 5×5×5 k-mesh, further k-points of its own for the field's response): 37 s on 16 vCPUs (AMD EPYC).", "pydefect, finite-size charge corrections, 46 runs: 1 to 4 s each on 4 vCPUs, summing to 1.8 min.", "Our DFT code, DD-RSH-CAM single point of a supercell, 7 runs (48 atoms, 1 k-point): from 1.9 min to 24 min (spin-polarised) on 4 vCPUs (Intel Xeon), summing to 52 min.", "Its runs, timed or not, include those on the perfect crystal, and the semilocal search for the defect's structures."]}}